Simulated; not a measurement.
{"formula": "MgNi3C", "space_group": "Pm-3m", "property": "relaxed structure and ground state", "method": {"name": "rVV10", "program": "VASP 6.6.1", "in_general": "The crystal is relaxed with density functional theory in VASP, a plane-wave PAW code, using rVV10, a nonlocal van der Waals functional, with spin. DFT starts from a learned potential's guess (PET-MAD or PET-OMat) where that lies near the starting structure, and from the starting structure too where the guess goes far. A few collinear magnetic orders are tried wherever a moment survives, and the relaxation keeps the starting symmetry unless such an order lowers it. All this is at 0 K, for perfectly ordered crystals, without zero-point energy, spin–orbit coupling or a Hubbard U. VASP gives the energies, forces and stresses, and our own optimiser moves the atoms and the cell, with the stress corrected for the finite cutoff."}, "structure": {"cell": {"a": 3.839}, "sites": [["Mg", "1a", 0, 0, 0], ["Ni", "3c", 0, 0.5, 0.5], ["C", "1b", 0.5, 0.5, 0.5]], "relaxed_in": "rVV10", "starting_structure": "a calculated one from the Materials Project", "before_relaxation": {"space_group": "Pm-3m", "cell": {"a": 3.784}, "sites": [["Mg", "1a", 0, 0, 0], ["Ni", "3c", 0, 0.5, 0.5], ["C", "1b", 0.5, 0.5, 0.5]]}}, "values": {"volume_Å3_per_atom": 11.32, "density_g_per_cm3": 6.23, "formation_energy_eV_per_atom": -0.08, "band_gap_eV": 0.0, "magnetic_order": "none"}, "notes_on_the_results": {"notes": ["Relaxed MgNi₃C: space group Pm-3m, 5 atoms in the primitive cell, 11.32 Å³ per atom, 6.23 g/cm³", "Neighbours: Mg has 12 Ni at 2.71 Å [cuboctahedron]. Ni has 2 C at 1.92 Å (180° apart), 4 Mg at 2.71 Å and 8 Ni at 2.71 Å. C has 6 Ni at 1.92 Å [CNi₆ octahedron]. The shortest Mg–Mg distance is 3.84 Å.", "Formation energy: −0.080 eV per atom, from hcp Mg (space group P6_3/mmc), ferromagnetic fcc Ni (space group Fm-3m) and graphite (space group P6_3/mmc).", "Magnetism: no moments. Weak ones appear on a coarse mesh of k-points, but not on the finest.", "Band gap (rVV10): none, so it is a metal. The density of states at the Fermi level, averaged over about 0.1 eV, is 1.08 per eV per atom."]}, "run_times": {"this_calculation": ["VASP, rVV10 single point, 13 runs: from 21 s (5 atoms, 500 k-points, light settings) to 1.8 min (10 atoms, 216 k-points, spin-polarised, light settings) on 16 vCPUs, summing to 12 min.", "The learned potential PET-OMat, finite-difference Hessian to precondition DFT's relaxation, 2 runs (5 atoms): 9 to 10 s each on 4 vCPUs (AMD EPYC).", "VASP, rVV10 relaxation, 2 runs (5 atoms, 500 k-points, spin-polarised, 3 steps): 2.1 to 2.3 min each on 16 vCPUs (Intel Xeon).", "VASP, rVV10 single point with band energies (5 atoms, 686 k-points, bands at 85 k-points): 56 s on 16 vCPUs (Intel Xeon).", "Together these used 4.6 vCPU-hours."]}}